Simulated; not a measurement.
{"formula": "Zr2TiAgN", "space_group": "P4/mmm", "property": "relaxed structure and formation energy", "method": {"name": "r²SCAN", "program": "dft", "known_error": "On compounds other than oxides and halides in our tests, it missed measured formation enthalpies by 0.06 eV per atom and volumes by 1.6% on average. Its competing phases and elements may have used any of our builds. Put on one zero, their energies agreed within 0.13 meV per atom in nine of ten, but about one magnetic run in fifty ended in another state."}, "notes": ["A learned potential took the relaxation's first steps, and DFT finished it. No distortion of lower symmetry was looked for, except any that an order of spins or orbitals brings, so the crystal may be unstable against one.", "The hull is built from a list of measured and predicted phases of these elements, in the same method. Most of those were relaxed by a learned potential and then loosely by DFT, which in a few left the potential's cell as it was.", "In our tests the cohesive energies of 22 transition metals missed by 0.4 eV per atom on average, and a compound carries its elements' errors in proportion.", "The states at the Fermi level are averaged over about 0.1 eV.", "Our list of phases has no other structure of this formula, so none was compared.", "r²SCAN can give a metal moments that are too large, or that the real one lacks, and can choose the wrong order."], "structure": {"cell": {"a": 4.5, "c": 4.102}, "sites": [["Zr", "2e", 0, 0.5, 0.5], ["Ti", "1a", 0, 0, 0], ["Ag", "1c", 0.5, 0.5, 0], ["N", "1b", 0, 0, 0.5]], "relaxed_in": "r²SCAN", "before_relaxation": {"source": "a calculated one from the Alexandria database", "space_group": "P4/mmm", "cell": {"a": 4.525, "c": 4.125}, "sites": [["Zr", "2e", 0, 0.5, 0.5], ["Ti", "1a", 0, 0, 0], ["Ag", "1c", 0.5, 0.5, 0], ["N", "1b", 0, 0, 0.5]]}}, "values": {"formation_energy_eV_per_atom": -0.852, "energy_above_hull_meV_per_atom": 52, "cohesive_energy_eV_per_atom": 5.6, "band_gap_eV": 0.0, "states_at_fermi_level_per_eV_per_atom": 0.44, "unenhanced_sommerfeld_coefficient_mJ_per_K2_per_mol_of_atoms": 1.03, "density_g_per_cm3": 7.04, "volume_Å3_per_atom": 16.61, "magnetic_order": "antiferromagnetic", "kind_of_order_is_decided_in_this_method": true, "net_moment_μB_per_formula_unit": 0.0, "dimensions_of_bonding": 3, "is_polar": false, "nearest_neighbours_Å": {"Ti–N": 2.05, "Zr–N": 2.25, "Zr–Ag": 3.04}, "neighbours": {"Zr": "2 N at 2.25 Å (180° apart), 4 Ti at 3.04 Å, 4 Ag at 3.04 Å and 4 Zr at 3.18 Å", "Ti": "2 N at 2.05 Å (180° apart), 8 Zr at 3.04 Å and 4 Ag at 3.18 Å", "Ag": "8 Zr at 3.04 Å and 4 Ti at 3.18 Å [cuboctahedron]", "N": "2 Ti at 2.05 Å and 4 Zr at 2.25 Å [NTi₂Zr₄ octahedron]"}, "lowest_mixture_of_other_formulas": [{"formula": "Zr3AgN", "space_group": "Cmcm", "share_of_atoms": 0.5, "formation_energy_eV_per_atom": -0.885, "structure_is_from": "Alexandria"}, {"formula": "Ti2N", "space_group": "P4_2/mnm", "share_of_atoms": 0.3, "formation_energy_eV_per_atom": -1.458, "structure_is_from": "the Materials Project"}, {"formula": "ZrAg", "space_group": "P4/nmm", "share_of_atoms": 0.2, "formation_energy_eV_per_atom": -0.123, "structure_is_from": "the Materials Project"}], "energy_above_that_mixture_meV_per_atom": 52}, "notes_on_the_results": {"notes": ["The formation energy is relative to ω-Zr (lower in r²SCAN than its usual form), ω-Ti (lower in r²SCAN than its usual form), fcc Ag and N₂ molecules."]}, "run_times": {"relaxation_and_ground_state": ["The learned potential PET-MAD, first guess at the structure, which DFT may not use (5 atoms): 10 s on 4 vCPUs (AMD EPYC).", "r²SCAN single point, 12 runs: from 7 s (5 atoms, 504 k-points, light settings) to 21 s (10 atoms, 252 k-points, spin-polarised, light settings) on 4 vCPUs (AMD EPYC), summing to 2.7 min.", "r²SCAN single point (10 atoms, 512 k-points, spin-polarised): 15 s on 16 vCPUs (AMD EPYC).", "r²SCAN relaxation (5 atoms, 432 k-points, spin-polarised, 5 steps): 20 s on 4 vCPUs (AMD EPYC).", "r²SCAN relaxation (10 atoms, 512 k-points, spin-polarised, 4 steps): 26 s on 16 vCPUs (AMD EPYC).", "r²SCAN single point with band energies (10 atoms, 512 k-points, bands at 244 k-points, spin-polarised): 28 s on 16 vCPUs (AMD EPYC).", "Together these used 31 vCPU-minutes."]}}